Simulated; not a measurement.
{"material": "Sc₃RuC₄ on Si(001)", "family": "metallic compounds on silicon and germanium", "design": {"semiconductor": "Si", "face": "(001)", "contact": "Sc3RuC4"}, "name": "Sc₃RuC₄ on Si(001)", "semiconductor": "Si", "semiconductor_face": "(001)", "contact": "Sc3RuC4", "contact_structure": "relaxed from COD 4302610", "contact_space_group": "Immm", "spin": "none, so any magnetic order is left out", "terminating_element": null, "segregated_element": null, "method": "Periodic cells of alternating semiconductor and contact, each with two interfaces and its own orientation of the contact, which takes the strain. The learned potential PET-MAD chose each cell's endings and arrangement. Our DFT code then relaxed all but the semiconductor's middle in r²SCAN (PAW, 480 eV). A barrier joins r²SCAN's Fermi level to the bulk's HSE06 band edges through the electrostatic potential in that middle, with spin–orbit coupling in the valence edge. It and the interface energy are means of the cell's two interfaces. The interface energy is against the bulk semiconductor and the strained contact, whose strain energy is the learned potential's, at the chemical potentials given, which are in the middle of any range that is left free, and against the pure element for any added atoms. That with no reservoir has each cell at the potentials that favour it least, of those that the two crystals allow. A relaxation has settled once its forces are under 0.12 eV/Å and the next step promises under 0.03 eV, or once they are under 0.35 eV/Å and two steps have gained under 0.03 eV.", "check_against_measurements": {"summary": "This method failed its comparison with measurements on such contacts. Against published barriers of 12 compound contacts on Si and Ge, half of them sputtered nitrides and most with one reading, it was 0.30 eV off (root mean square). The difference between two contacts was 0.36 eV off, which is worse than the 0.26 eV of predicting none, and had the right sign in only 7 of 18 pairs that differ by 0.2 eV or more. Three of the nitrides, including the worst miss, had an amorphous layer at the interface, which the calculation lacks, but it fails without them too. SiGe and interface energies are unchecked. So these values are this method's, and aren't known to be a real contact's.", "properties": {}}, "notes": ["every interface is clean and at 0 K; the search lets the outer 3 to 4 Å of each crystal mix, which for a reactive metal can take up most or all of the contact, as that may be only 11 Å thick", "the search is short and can miss the lowest arrangement, and the barriers have no image lowering or band bending", "the k-mesh is shifted to leave out the zone's centre, so states at a band's very edge aren't sampled; a negative barrier means that the Fermi level lies in the band, and its size is rough", "VASP supplied the band edges' small steps from the k-mesh to the true extrema, and the spin–orbit shift"], "caution": "Some of these results are doubtful; see the notes after them.", "electron_barrier_eV": 0.17, "hole_barrier_eV": 0.95, "hse06_band_gap_eV": 1.12, "interface_energy_J_per_m2": 0.34, "interface_energy_with_no_reservoir_J_per_m2": 1.92, "values_are": "means over the cells", "cells_without_a_result": 0, "barrier_standard_error_eV": 0.1, "barrier_standard_error_is": "from the 0.14 eV by which such a contact's cells usually scatter", "chemical_potentials_against_the_elements_eV": {"Si": 0.0, "Sc": -0.59, "Ru": -1.76, "C": -0.44}, "cells": [{"contact_face": "(001)", "contact_strains_percent": [2.7, -3.2], "area_angstrom2": 88.8, "formula": "C48Ru12Sc50Si118", "electron_barrier_eV": 0.16, "hole_barrier_eV": 0.96, "interface_energy_J_per_m2": 0.33, "rough_electron_barriers_at_the_semiconductors_upper_and_lower_faces_from_the_field_in_its_middle_eV": [0.25, 0.07], "k_mesh": [6, 2, 1], "largest_force_eV_per_angstrom": 0.288, "relaxation_settled": true, "thickest_mixed_layer_angstrom": 2.4, "contact_atoms": 110, "contact_atoms_over_3.6_angstrom_from_the_semiconductors": 85, "structure_from_the_learned_potential": {"lattice_angstrom": [[3.846, 3.846, 0.0], [-11.539, 11.539, 0.0], [0.39, -1.921, 42.06]], "species": ["C", "C", "C", "C", "C", "C", "C", "C", "C", "C", "C", "C", "Sc", "Sc", "Sc", "Sc", "Sc", "Sc", "Sc", "Sc", "Sc", "Sc", "Sc", "Sc", "Si", "Si", "Si", "Si", "Si", "Si", "Si", "Si", "Si", "Si", "Si", "Si", "Sc", "Si", "Si", "Si", "Si", "Si", "Si", "Si", "Si", "Si", "Si", "Si", "Si", "Si", "Si", "Si", "Si", "Si", "Si", "Si", "Si", "Si", "Si", "Si", "Si", "Si", "Si", "Si", "Si", "Si", "Si", "Si", "Si", "Si", "Si", "Si", "Si", "Si", "Si", "Si", "Si", "Si", "Si", "Si", "Si", "Si", "Si", "Si", "Si", "Si", "Si", "Si", "Si", "Si", "Si", "Si", "Si", "Si", "Si", "Si", "Si", "Si", "Si", "Si", "Si", "Si", "Si", "Si", "Si", "Si", "Si", "Si", "Si", "Si", "Si", "Si", "Si", "Si", "Si", "Si", "Si", "Si", "Si", "Si", "Si", "Si", "Si", "Si", "Si", "Si", "Si", "Si", "Si", "Si", "Si", "Si", "Si", "Si", "Si", "Si", "Si", "Si", "Si", "Sc", "Si", "Si", "Si", "Si", "Sc", "Sc", "Sc", "Sc", "Sc", "Sc", "Sc", "Sc", "Sc", "Sc", "Sc", "Sc", "C", "C", "C", "C", "C", "C", "C", "C", "C", "C", "C", "C", "Ru", "Ru", "Ru", "Ru", "Ru", "Ru", "Sc", "Sc", "Sc", "Sc", "Sc", "Sc", "C", "C", "C", "C", "C", "C", "C", "C", "C", "C", "C", "C", "Sc", "Sc", "Sc", "Sc", "Sc", "Sc", "Sc", "Sc", "Sc", "Sc", "Sc", "Sc", "C", "C", "C", "C", "C", "C", "C", "C", "C", "C", "C", "C", "Ru", "Ru", "Ru", "Ru", "Ru", "Ru", "Sc", "Sc", "Sc", "Sc", "Sc", "Sc"], "cartesian_positions_angstrom": [[-8.899, 9.424, -16.492], [-5.229, 11.863, -16.477], [-5.93, 7.289, -16.429], [-2.79, 6.602, -16.398], [0.438, 5.972, -16.382], [-8.245, 13.89, -16.405], [-5.759, 8.69, -16.426], [-8.429, 12.484, -16.413], [-3.233, 3.534, -16.385], [-2.642, 8.009, -16.398], [-0.14, 1.531, -16.358], [0.024, 2.939, -16.356], [-7.031, 10.653, -15.915], [-3.927, 9.929, -15.862], [-4.648, 5.344, -15.82], [-10.245, 11.291, -15.797], [-1.408, 4.731, -15.772], [1.867, 4.154, -15.762], [-4.973, 12.687, -14.263], [0.397, 6.672, -14.114], [-8.172, 13.185, -14.135], [-5.904, 7.958, -14.132], [-2.939, 7.236, -14.106], [-0.036, 2.208, -14.048], [-6.61, 10.717, -13.325], [-5.018, 5.173, -13.191], [-4.283, 10.177, -13.224], [1.937, 4.059, -13.09], [-1.527, 4.616, -13.089], [-9.925, 11.318, -13.093], [-4.478, 7.714, -11.733], [-3.33, 4.232, -11.669], [-8.019, 11.431, -11.622], [0.15, 3.985, -11.589], [3.72, 3.862, -11.586], [-7.037, 7.666, -11.488], [-1.949, 7.678, -10.887], [-7.773, 13.416, -10.287], [-0.0, 1.986, -10.265], [0.114, 5.896, -10.234], [-3.845, 9.631, -10.244], [-7.753, 9.569, -10.234], [-3.869, 5.879, -10.098], [-5.792, 9.672, -8.888], [-5.837, 13.402, -8.893], [1.897, 1.913, -8.872], [-1.874, 1.97, -8.839], [-1.852, 5.796, -8.798], [-1.963, 9.573, -8.759], [-9.643, 11.509, -7.527], [-5.779, 7.731, -7.516], [1.938, 3.851, -7.511], [-5.803, 11.539, -7.468], [-1.881, 3.858, -7.465], [-1.897, 7.678, -7.405], [-7.703, 7.698, -6.132], [-7.728, 11.532, -6.128], [-3.804, 3.853, -6.099], [-3.865, 7.689, -6.119], [-11.54, 11.535, -6.131], [0.038, 3.855, -6.118], [-7.693, 9.616, -4.76], [-7.693, 13.462, -4.76], [-3.846, 5.77, -4.76], [-3.846, 9.616, -4.76], [0.0, 1.923, -4.76], [0.0, 5.77, -4.76], [-5.77, 5.77, -3.4], [-5.77, 9.616, -3.4], [-1.923, 1.923, -3.4], [-1.923, 5.77, -3.4], [-9.616, 9.616, -3.4], [-9.616, 13.462, -3.4], [-5.77, 7.693, -2.04], [-5.77, 11.539, -2.04], [-1.923, 3.846, -2.04], [-1.923, 7.693, -2.04], [-9.616, 11.539, -2.04], [1.923, 3.846, -2.04], [-3.846, 3.846, -0.68], [-3.846, 7.693, -0.68], [-11.539, 11.539, -0.68], [0.0, 3.846, -0.68], [-7.693, 7.693, -0.68], [-7.693, 11.539, -0.68], [-3.846, 5.77, 0.68], [-3.846, 9.616, 0.68], [0.0, 1.923, 0.68], [0.0, 5.77, 0.68], [-7.693, 9.616, 0.68], [-7.693, 13.462, 0.68], [-1.923, 1.923, 2.04], [-1.923, 5.77, 2.04], [-9.616, 9.616, 2.04], [-9.616, 13.462, 2.04], [-5.77, 5.77, 2.04], [-5.77, 9.616, 2.04], [-1.923, 3.846, 3.4], [-1.923, 7.693, 3.4], [-9.616, 11.539, 3.4], [1.923, 3.846, 3.4], [-5.77, 7.693, 3.4], [-5.77, 11.539, 3.4], [-11.539, 11.539, 4.76], [0.0, 3.846, 4.76], [-7.693, 7.693, 4.76], [-7.693, 11.539, 4.76], [-3.846, 3.846, 4.76], [-3.846, 7.693, 4.76], [-0.01, 1.908, 6.136], [-0.022, 5.758, 6.108], [-7.686, 9.63, 6.136], [-7.695, 13.462, 6.142], [-3.848, 5.769, 6.107], [-3.828, 9.627, 6.108], [1.884, 5.716, 7.47], [-1.94, 5.735, 7.47], [-5.757, 5.793, 7.47], [-5.734, 9.659, 7.471], [-9.625, 13.436, 7.516], [-9.611, 9.634, 7.516], [-1.925, 7.687, 8.783], [-1.982, 3.781, 8.808], [-5.717, 7.746, 8.808], [1.809, 3.809, 8.874], [-5.663, 11.566, 8.873], [-9.62, 11.534, 8.925], [-3.802, 7.753, 10.16], [-0.049, 7.618, 10.163], [-0.142, 3.671, 10.233], [-7.558, 7.852, 10.231], [3.719, 3.798, 10.232], [-7.573, 11.581, 10.234], [-3.847, 5.762, 11.428], [-0.211, 5.638, 11.487], [-3.64, 9.731, 11.484], [-7.702, 13.46, 11.679], [-0.14, 1.793, 11.768], [-7.56, 9.732, 11.767], [-9.62, 11.531, 12.0], [-5.612, 5.906, 12.922], [-2.087, 5.604, 12.926], [1.549, 5.152, 12.934], [-5.405, 10.211, 12.93], [-3.659, 7.935, 13.852], [-0.198, 7.417, 13.855], [-6.082, 12.959, 13.875], [2.223, 2.399, 13.886], [-6.929, 8.256, 13.947], [-0.774, 3.253, 13.962], [-8.085, 11.147, 15.439], [-11.158, 11.903, 15.443], [-4.949, 10.408, 15.563], [1.098, 4.948, 15.574], [-5.489, 5.989, 15.579], [-2.206, 5.516, 15.583], [-6.785, 9.242, 16.119], [-0.912, 2.266, 16.134], [-3.498, 8.66, 16.153], [-0.35, 6.688, 16.162], [-4.033, 4.245, 16.161], [-3.661, 7.256, 16.16], [-9.868, 9.934, 16.104], [-9.374, 13.117, 16.111], [-6.258, 12.375, 16.118], [2.405, 2.983, 16.125], [-0.778, 3.684, 16.2], [-6.917, 7.823, 16.189], [-9.615, 11.529, 17.747], [-6.49, 10.855, 17.773], [2.647, 4.508, 17.788], [-3.842, 5.753, 17.816], [-0.592, 5.15, 17.826], [-3.245, 10.205, 17.812], [-7.695, 13.453, 17.752], [-8.393, 8.926, 17.771], [0.696, 2.59, 17.784], [-1.922, 7.676, 17.819], [-2.519, 3.229, 17.816], [-5.174, 8.281, 17.803], [-9.851, 9.992, 19.368], [-6.671, 9.34, 19.374], [2.382, 2.945, 19.391], [-4.054, 4.224, 19.414], [-0.819, 3.587, 19.415], [-3.446, 8.694, 19.396], [-9.386, 13.074, 19.382], [-6.232, 12.427, 19.378], [-1.026, 2.176, 19.398], [-3.641, 7.279, 19.402], [-0.402, 6.657, 19.411], [-6.876, 7.926, 19.391], [-11.202, 11.857, 20.154], [-8.033, 11.214, 20.138], [0.99, 4.798, 20.166], [-5.465, 6.068, 20.155], [-2.233, 5.43, 20.169], [-4.841, 10.563, 20.136], [-6.096, 13.139, 21.618], [-6.737, 8.644, 21.61], [-9.29, 13.779, 21.643], [-0.32, 7.351, 21.642], [-0.955, 2.87, 21.652], [-3.526, 7.991, 21.619], [-7.916, 11.935, 22.383], [-4.705, 11.284, 22.365], [0.427, 1.019, 22.41], [-2.139, 6.128, 22.403], [1.067, 5.489, 22.416], [-5.339, 6.78, 22.377], [-7.468, 14.997, 22.408], [-8.124, 10.525, 22.382], [0.864, 4.08, 22.415], [-1.711, 9.209, 22.384], [-2.349, 4.714, 22.404], [-4.915, 9.869, 22.37], [-7.667, 13.477, 24.009], [-8.32, 9.009, 23.957], [0.639, 2.547, 24.024], [-1.946, 7.663, 23.976], [-2.577, 3.163, 24.007], [-5.096, 8.34, 23.946], [-9.6, 11.56, 24.028], [-6.392, 10.935, 23.976], [2.563, 4.465, 24.046], [-3.864, 5.732, 23.993], [-0.666, 5.085, 24.027], [-3.185, 10.267, 23.963]]}, "structure_relaxed_in_r2scan": {"lattice_angstrom": [[3.846, 3.846, 0.0], [-11.539, 11.539, 0.0], [0.379, -1.989, 42.005]], "species": ["C", "C", "C", "C", "C", "C", "C", "C", "C", "C", "C", "C", "Sc", "Sc", "Sc", "Sc", "Sc", "Sc", "Sc", "Sc", "Sc", "Sc", "Sc", "Sc", "Si", "Si", "Si", "Si", "Si", "Si", "Si", "Si", "Si", "Si", "Si", "Si", "Sc", "Si", "Si", "Si", "Si", "Si", "Si", "Si", "Si", "Si", "Si", "Si", "Si", "Si", "Si", "Si", "Si", "Si", "Si", "Si", "Si", "Si", "Si", "Si", "Si", "Si", "Si", "Si", "Si", "Si", "Si", "Si", "Si", "Si", "Si", "Si", "Si", "Si", "Si", "Si", "Si", "Si", "Si", "Si", "Si", "Si", "Si", "Si", "Si", "Si", "Si", "Si", "Si", "Si", "Si", "Si", "Si", "Si", "Si", "Si", "Si", "Si", "Si", "Si", "Si", "Si", "Si", "Si", "Si", "Si", "Si", "Si", "Si", "Si", "Si", "Si", "Si", "Si", "Si", "Si", "Si", "Si", "Si", "Si", "Si", "Si", "Si", "Si", "Si", "Si", "Si", "Si", "Si", "Si", "Si", "Si", "Si", "Si", "Si", "Si", "Si", "Si", "Si", "Sc", "Si", "Si", "Si", "Si", "Sc", "Sc", "Sc", "Sc", "Sc", "Sc", "Sc", "Sc", "Sc", "Sc", "Sc", "Sc", "C", "C", "C", "C", "C", "C", "C", "C", "C", "C", "C", "C", "Ru", "Ru", "Ru", "Ru", "Ru", "Ru", "Sc", "Sc", "Sc", "Sc", "Sc", "Sc", "C", "C", "C", "C", "C", "C", "C", "C", "C", "C", "C", "C", "Sc", "Sc", "Sc", "Sc", "Sc", "Sc", "Sc", "Sc", "Sc", "Sc", "Sc", "Sc", "C", "C", "C", "C", "C", "C", "C", "C", "C", "C", "C", "C", "Ru", "Ru", "Ru", "Ru", "Ru", "Ru", "Sc", "Sc", "Sc", "Sc", "Sc", "Sc"], "cartesian_positions_angstrom": [[-8.896, 9.467, -16.503], [-5.25, 11.911, -16.485], [-5.93, 7.351, -16.431], [-2.769, 6.683, -16.398], [0.474, 6.052, -16.409], [-8.238, 13.939, -16.427], [-5.737, 8.745, -16.419], [-8.455, 12.548, -16.433], [-3.206, 3.612, -16.42], [-2.622, 8.083, -16.402], [-0.126, 1.598, -16.39], [0.058, 2.991, -16.382], [-7.052, 10.699, -15.932], [-3.924, 9.999, -15.88], [-4.614, 5.415, -15.854], [-10.245, 11.32, -15.819], [-1.376, 4.81, -15.798], [1.876, 4.237, -15.782], [-5.001, 12.741, -14.294], [0.443, 6.766, -14.165], [-8.192, 13.233, -14.173], [-5.9, 7.996, -14.163], [-2.91, 7.326, -14.118], [-0.012, 2.294, -14.085], [-6.603, 10.766, -13.343], [-4.948, 5.277, -13.224], [-4.237, 10.28, -13.258], [1.932, 4.115, -13.115], [-1.476, 4.69, -13.118], [-9.913, 11.355, -13.114], [-4.462, 7.692, -11.678], [-3.303, 4.28, -11.735], [-8.0, 11.427, -11.618], [0.143, 3.945, -11.579], [3.719, 3.851, -11.604], [-6.988, 7.628, -11.446], [-1.873, 7.634, -10.944], [-7.769, 13.41, -10.288], [-0.016, 1.957, -10.263], [0.055, 5.82, -10.186], [-3.841, 9.592, -10.211], [-7.744, 9.549, -10.239], [-3.862, 5.867, -10.105], [-5.796, 9.662, -8.876], [-5.83, 13.386, -8.894], [1.892, 1.905, -8.877], [-1.901, 1.948, -8.84], [-1.867, 5.74, -8.766], [-1.956, 9.543, -8.751], [-9.64, 11.502, -7.535], [-5.781, 7.714, -7.517], [1.931, 3.84, -7.513], [-5.808, 11.531, -7.461], [-1.912, 3.822, -7.445], [-1.894, 7.65, -7.402], [-7.705, 7.693, -6.134], [-7.733, 11.531, -6.126], [-3.818, 3.842, -6.086], [-3.865, 7.685, -6.124], [-11.54, 11.531, -6.136], [0.026, 3.851, -6.122], [-7.693, 9.616, -4.76], [-7.693, 13.462, -4.76], [-3.846, 5.77, -4.76], [-3.846, 9.616, -4.76], [0.0, 1.923, -4.76], [0.0, 5.77, -4.76], [-5.77, 5.77, -3.4], [-5.77, 9.616, -3.4], [-1.923, 1.923, -3.4], [-1.923, 5.77, -3.4], [-9.616, 9.616, -3.4], [-9.616, 13.462, -3.4], [-5.77, 7.693, -2.04], [-5.77, 11.539, -2.04], [-1.923, 3.846, -2.04], [-1.923, 7.693, -2.04], [-9.616, 11.539, -2.04], [1.923, 3.846, -2.04], [-3.846, 3.846, -0.68], [-3.846, 7.693, -0.68], [-11.539, 11.539, -0.68], [0.0, 3.846, -0.68], [-7.693, 7.693, -0.68], [-7.693, 11.539, -0.68], [-3.846, 5.77, 0.68], [-3.846, 9.616, 0.68], [0.0, 1.923, 0.68], [0.0, 5.77, 0.68], [-7.693, 9.616, 0.68], [-7.693, 13.462, 0.68], [-1.923, 1.923, 2.04], [-1.923, 5.77, 2.04], [-9.616, 9.616, 2.04], [-9.616, 13.462, 2.04], [-5.77, 5.77, 2.04], [-5.77, 9.616, 2.04], [-1.923, 3.846, 3.4], [-1.923, 7.693, 3.4], [-9.616, 11.539, 3.4], [1.923, 3.846, 3.4], [-5.77, 7.693, 3.4], [-5.77, 11.539, 3.4], [-11.539, 11.539, 4.76], [0.0, 3.846, 4.76], [-7.693, 7.693, 4.76], [-7.693, 11.539, 4.76], [-3.846, 3.846, 4.76], [-3.846, 7.693, 4.76], [0.002, 1.911, 6.138], [-0.017, 5.758, 6.11], [-7.693, 9.628, 6.139], [-7.692, 13.462, 6.137], [-3.847, 5.769, 6.112], [-3.829, 9.627, 6.11], [1.893, 5.719, 7.467], [-1.936, 5.738, 7.476], [-5.757, 5.797, 7.478], [-5.739, 9.663, 7.469], [-9.609, 13.438, 7.519], [-9.621, 9.636, 7.52], [-1.922, 7.69, 8.793], [-1.967, 3.782, 8.812], [-5.724, 7.752, 8.814], [1.828, 3.82, 8.873], [-5.672, 11.561, 8.876], [-9.615, 11.537, 8.921], [-3.803, 7.748, 10.169], [-0.04, 7.629, 10.169], [-0.119, 3.684, 10.234], [-7.571, 7.849, 10.238], [3.728, 3.814, 10.243], [-7.574, 11.566, 10.246], [-3.843, 5.764, 11.46], [-0.191, 5.651, 11.503], [-3.652, 9.724, 11.502], [-7.694, 13.461, 11.693], [-0.104, 1.832, 11.786], [-7.59, 9.703, 11.791], [-9.617, 11.537, 11.998], [-5.61, 5.912, 12.973], [-2.078, 5.603, 12.976], [1.565, 5.141, 12.946], [-5.41, 10.226, 12.944], [-3.629, 7.932, 13.909], [-0.212, 7.424, 13.913], [-6.088, 13.006, 13.912], [2.247, 2.366, 13.92], [-6.875, 8.289, 13.994], [-0.813, 3.222, 14.004], [-8.08, 11.179, 15.449], [-11.15, 11.882, 15.454], [-4.928, 10.448, 15.579], [1.085, 4.915, 15.584], [-5.48, 6.003, 15.619], [-2.208, 5.508, 15.622], [-6.744, 9.258, 16.143], [-0.945, 2.258, 16.155], [-3.472, 8.67, 16.199], [-0.369, 6.685, 16.206], [-4.021, 4.23, 16.198], [-3.667, 7.279, 16.194], [-9.85, 9.936, 16.109], [-9.381, 13.126, 16.114], [-6.243, 12.379, 16.141], [2.399, 2.99, 16.148], [-0.78, 3.667, 16.223], [-6.909, 7.848, 16.212], [-9.613, 11.532, 17.742], [-6.484, 10.866, 17.764], [2.639, 4.502, 17.777], [-3.844, 5.754, 17.805], [-0.56, 5.139, 17.818], [-3.28, 10.219, 17.805], [-7.691, 13.456, 17.733], [-8.384, 8.938, 17.759], [0.696, 2.582, 17.769], [-1.921, 7.677, 17.828], [-2.513, 3.231, 17.812], [-5.176, 8.282, 17.802], [-9.843, 9.994, 19.349], [-6.671, 9.344, 19.363], [2.385, 2.945, 19.372], [-4.044, 4.231, 19.4], [-0.817, 3.593, 19.398], [-3.442, 8.696, 19.384], [-9.382, 13.074, 19.362], [-6.224, 12.428, 19.358], [-1.019, 2.174, 19.381], [-3.648, 7.274, 19.388], [-0.402, 6.657, 19.398], [-6.872, 7.923, 19.38], [-11.199, 11.861, 20.122], [-8.024, 11.214, 20.109], [0.994, 4.804, 20.138], [-5.465, 6.067, 20.13], [-2.228, 5.432, 20.142], [-4.836, 10.559, 20.114], [-6.093, 13.144, 21.597], [-6.74, 8.644, 21.599], [-9.282, 13.78, 21.622], [-0.318, 7.355, 21.625], [-0.947, 2.873, 21.628], [-3.53, 7.986, 21.601], [-7.904, 11.94, 22.35], [-4.703, 11.282, 22.337], [0.436, 1.026, 22.374], [-2.14, 6.132, 22.373], [1.074, 5.496, 22.382], [-5.349, 6.78, 22.352], [-7.468, 14.996, 22.369], [-8.122, 10.524, 22.346], [0.867, 4.08, 22.379], [-1.716, 9.204, 22.356], [-2.347, 4.712, 22.375], [-4.918, 9.863, 22.343], [-7.65, 13.466, 23.973], [-8.344, 9.0, 23.922], [0.632, 2.55, 23.986], [-1.97, 7.667, 23.946], [-2.563, 3.166, 23.971], [-5.09, 8.323, 23.922], [-9.597, 11.558, 23.962], [-6.398, 10.914, 23.925], [2.57, 4.463, 23.975], [-3.866, 5.722, 23.947], [-0.66, 5.092, 23.968], [-3.194, 10.263, 23.923]]}}, {"contact_face": "(001)", "contact_strains_percent": [3.9, -4.3], "area_angstrom2": 88.8, "formula": "C48Ru12Sc52Si114", "electron_barrier_eV": 0.17, "hole_barrier_eV": 0.95, "interface_energy_J_per_m2": 0.34, "rough_electron_barriers_at_the_semiconductors_upper_and_lower_faces_from_the_field_in_its_middle_eV": [0.06, 0.28], "k_mesh": [4, 2, 1], "largest_force_eV_per_angstrom": 0.152, "relaxation_settled": true, "thickest_mixed_layer_angstrom": 3.1, "contact_atoms": 112, "contact_atoms_over_3.6_angstrom_from_the_semiconductors": 79, "structure_from_the_learned_potential": {"lattice_angstrom": [[7.693, 0.0, 0.0], [0.0, 11.539, 0.0], [2.735, -1.049, 41.675]], "species": ["C", "C", "C", "C", "C", "C", "C", "C", "C", "C", "C", "C", "Sc", "Sc", "Sc", "Sc", "Sc", "Sc", "Sc", "Sc", "Sc", "Sc", "Sc", "Sc", "Si", "Si", "Si", "Si", "Si", "Si", "Si", "Si", "Sc", "Sc", "Si", "Si", "Si", "Si", "Si", "Si", "Si", "Si", "Si", "Si", "Si", "Si", "Si", "Si", "Si", "Si", "Si", "Si", "Si", "Si", "Si", "Si", "Si", "Si", "Si", "Si", "Si", "Si", "Si", "Si", "Si", "Si", "Si", "Si", "Si", "Si", "Si", "Si", "Si", "Si", "Si", "Si", "Si", "Si", "Si", "Si", "Si", "Si", "Si", "Si", "Si", "Si", "Si", "Si", "Si", "Si", "Si", "Si", "Si", "Si", "Si", "Si", "Si", "Si", "Si", "Si", "Si", "Si", "Si", "Si", "Si", "Si", "Si", "Si", "Si", "Si", "Si", "Si", "Si", "Si", "Si", "Si", "Si", "Si", "Si", "Si", "Si", "Si", "Si", "Si", "Si", "Si", "Si", "Si", "Si", "Si", "Si", "Si", "Si", "Si", "Sc", "Sc", "Sc", "Si", "Si", "Si", "Si", "Si", "Sc", "Sc", "Sc", "Sc", "Sc", "Si", "Sc", "Sc", "Sc", "Sc", "Sc", "Sc", "C", "C", "C", "C", "C", "C", "C", "C", "C", "C", "C", "C", "Ru", "Ru", "Ru", "Ru", "Ru", "Ru", "Sc", "Sc", "Sc", "Sc", "Sc", "Sc", "C", "C", "C", "C", "C", "C", "C", "C", "C", "C", "C", "C", "Sc", "Sc", "Sc", "Sc", "Sc", "Sc", "Sc", "Sc", "Sc", "Sc", "Sc", "Sc", "C", "C", "C", "C", "C", "C", "C", "C", "C", "C", "C", "C", "Ru", "Ru", "Ru", "Ru", "Ru", "Ru", "Sc", "Sc", "Sc", "Sc", "Sc", "Sc"], "cartesian_positions_angstrom": [[3.385, 5.07, -15.504], [2.573, 3.896, -15.481], [5.15, 7.69, -15.484], [5.147, 1.925, -15.494], [5.936, 3.101, -15.483], [5.937, 8.87, -15.473], [0.793, 1.236, -15.457], [3.341, 10.84, -15.46], [2.575, 9.644, -15.449], [0.029, 0.048, -15.444], [0.786, 7.01, -15.426], [0.071, 5.801, -15.42], [5.537, 11.167, -14.932], [2.97, 1.591, -14.915], [5.57, 5.411, -14.92], [0.396, 9.286, -14.869], [2.973, 7.368, -14.855], [0.395, 3.528, -14.847], [3.082, 4.587, -13.271], [5.511, 8.191, -13.216], [5.447, 2.433, -13.217], [3.024, 10.238, -13.182], [0.365, 0.773, -13.142], [0.443, 6.432, -13.053], [5.721, 10.982, -12.306], [5.716, 5.11, -12.293], [2.902, 1.751, -12.251], [3.015, 7.35, -12.208], [0.113, 9.617, -12.198], [7.665, 3.634, -12.133], [3.95, 5.897, -10.566], [4.174, 10.376, -10.524], [2.121, 3.784, -10.473], [1.619, 11.28, -10.462], [7.657, 1.93, -10.424], [0.086, 6.387, -10.225], [3.883, 1.317, -10.135], [0.089, 8.817, -9.984], [5.777, 5.917, -8.99], [5.822, 1.942, -8.927], [5.797, 9.621, -8.925], [2.012, 5.882, -8.862], [2.099, 9.442, -8.765], [1.884, 1.852, -8.712], [5.75, 3.926, -7.63], [5.837, 0.009, -7.543], [5.695, 7.738, -7.508], [1.927, 3.893, -7.483], [1.878, 11.429, -7.42], [1.989, 7.642, -7.34], [3.889, -0.002, -6.159], [3.881, 3.855, -6.155], [3.892, 7.688, -6.043], [-0.029, -0.006, -6.084], [-0.045, 3.858, -6.173], [-0.045, 7.696, -6.134], [3.846, 1.923, -4.76], [3.846, 5.77, -4.76], [3.846, 9.616, -4.76], [0.0, 1.923, -4.76], [0.0, 5.77, -4.76], [0.0, 9.616, -4.76], [5.77, 9.616, -3.4], [5.77, 1.923, -3.4], [5.77, 5.77, -3.4], [1.923, 9.616, -3.4], [1.923, 1.923, -3.4], [1.923, 5.77, -3.4], [5.77, 11.539, -2.04], [5.77, 3.846, -2.04], [5.77, 7.693, -2.04], [1.923, 11.539, -2.04], [1.923, 3.846, -2.04], [1.923, 7.693, -2.04], [0.0, 7.693, -0.68], [0.0, 0.0, -0.68], [0.0, 3.846, -0.68], [3.846, 7.693, -0.68], [3.846, 0.0, -0.68], [3.846, 3.846, -0.68], [0.0, 9.616, 0.68], [0.0, 1.923, 0.68], [0.0, 5.77, 0.68], [3.846, 9.616, 0.68], [3.846, 1.923, 0.68], [3.846, 5.77, 0.68], [1.923, 5.77, 2.04], [1.923, 9.616, 2.04], [1.923, 1.923, 2.04], [5.77, 5.77, 2.04], [5.77, 9.616, 2.04], [5.77, 1.923, 2.04], [1.923, 7.693, 3.4], [1.923, 11.539, 3.4], [1.923, 3.846, 3.4], [5.77, 7.693, 3.4], [5.77, 11.539, 3.4], [5.77, 3.846, 3.4], [3.846, 3.846, 4.76], [3.846, 7.693, 4.76], [3.846, 0.0, 4.76], [0.0, 3.846, 4.76], [0.0, 7.693, 4.76], [0.0, 0.0, 4.76], [3.831, 5.771, 6.113], [3.809, 9.609, 6.108], [3.836, 1.929, 6.136], [7.703, 5.769, 6.12], [7.703, 9.615, 6.124], [7.726, 1.922, 6.128], [5.741, 9.588, 7.413], [5.761, 5.766, 7.437], [5.789, 1.938, 7.445], [1.925, 5.779, 7.505], [1.92, 9.57, 7.529], [1.932, 1.955, 7.557], [5.731, 11.517, 8.724], [5.73, 7.687, 8.773], [5.808, 3.855, 8.793], [1.941, 11.512, 8.866], [1.964, 3.911, 8.933], [1.891, 7.654, 8.936], [7.604, 11.429, 10.102], [7.572, 7.662, 10.205], [3.886, 7.676, 10.213], [3.92, 0.035, 10.21], [3.95, 3.854, 10.222], [-0.01, 3.992, 10.23], [7.6, 1.901, 11.284], [4.376, 5.801, 11.566], [7.478, 9.555, 11.624], [3.918, 9.54, 11.652], [3.787, 1.959, 11.654], [7.227, 5.886, 11.75], [1.86, 0.14, 12.064], [5.829, 3.562, 12.464], [5.687, 0.157, 12.524], [1.856, 9.133, 12.75], [5.652, 8.945, 13.281], [0.756, 7.14, 13.471], [0.25, 1.848, 13.535], [3.476, 5.004, 13.57], [5.851, 6.313, 14.338], [3.229, 2.288, 14.366], [0.729, 4.492, 14.446], [0.222, 10.332, 14.492], [3.248, 7.84, 14.527], [5.658, 0.65, 15.085], [5.731, 3.454, 15.96], [3.122, 11.059, 15.987], [5.671, 9.193, 16.066], [0.572, 7.283, 16.135], [0.582, 1.49, 16.13], [3.187, 5.28, 16.177], [3.582, 2.972, 16.655], [5.367, 5.696, 16.66], [2.793, 1.793, 16.661], [6.078, 6.915, 16.667], [3.516, 8.791, 16.677], [0.954, 10.755, 16.688], [0.187, 3.795, 16.688], [0.136, 9.58, 16.702], [0.986, 4.973, 16.71], [2.746, 7.584, 16.739], [5.226, 11.488, 16.868], [6.1, 1.143, 16.873], [1.875, 0.506, 18.335], [1.868, 6.295, 18.378], [6.97, 2.492, 18.355], [4.404, 10.139, 18.362], [6.977, 8.237, 18.356], [4.465, 4.348, 18.344], [6.992, 11.101, 18.365], [7.0, 5.342, 18.335], [4.397, 1.502, 18.381], [1.859, 9.189, 18.325], [4.433, 7.261, 18.335], [1.867, 3.399, 18.329], [0.987, 10.73, 19.953], [0.991, 4.958, 19.954], [6.106, 1.119, 19.972], [3.542, 8.81, 19.947], [6.11, 6.887, 19.946], [3.539, 3.053, 19.957], [2.723, 1.871, 19.956], [2.739, 7.631, 19.958], [0.179, 3.783, 19.945], [5.302, 11.478, 19.974], [0.175, 9.552, 19.957], [5.307, 5.702, 19.945], [0.574, 1.492, 20.7], [0.576, 7.263, 20.708], [5.708, 3.416, 20.708], [3.138, 11.108, 20.71], [5.702, 9.186, 20.708], [3.147, 5.335, 20.708], [0.575, 10.144, 22.189], [0.578, 4.376, 22.186], [5.701, 0.532, 22.197], [3.14, 8.22, 22.189], [5.704, 6.302, 22.188], [3.139, 2.455, 22.186], [6.109, 9.767, 22.948], [6.11, 4.006, 22.942], [3.545, 0.154, 22.948], [0.983, 7.848, 22.947], [3.548, 5.924, 22.95], [0.982, 2.08, 22.942], [0.178, 0.898, 22.943], [0.175, 6.668, 22.948], [5.3, 2.828, 22.945], [2.74, 10.51, 22.948], [5.302, 8.589, 22.95], [2.741, 4.742, 22.951], [6.993, 11.103, 24.524], [6.996, 5.336, 24.53], [4.416, 1.512, 24.54], [1.876, 9.171, 24.535], [4.423, 7.273, 24.55], [1.884, 3.399, 24.538], [4.424, 10.152, 24.572], [4.43, 4.39, 24.571], [1.867, 0.528, 24.561], [6.986, 8.216, 24.571], [1.87, 6.294, 24.567], [6.991, 2.454, 24.558]]}, "structure_relaxed_in_r2scan": {"lattice_angstrom": [[7.693, 0.0, 0.0], [0.0, 11.539, 0.0], [2.679, -0.943, 41.599]], "species": ["C", "C", "C", "C", "C", "C", "C", "C", "C", "C", "C", "C", "Sc", "Sc", "Sc", "Sc", "Sc", "Sc", "Sc", "Sc", "Sc", "Sc", "Sc", "Sc", "Si", "Si", "Si", "Si", "Si", "Si", "Si", "Si", "Sc", "Sc", "Si", "Si", "Si", "Si", "Si", "Si", "Si", "Si", "Si", "Si", "Si", "Si", "Si", "Si", "Si", "Si", "Si", "Si", "Si", "Si", "Si", "Si", "Si", "Si", "Si", "Si", "Si", "Si", "Si", "Si", "Si", "Si", "Si", "Si", "Si", "Si", "Si", "Si", "Si", "Si", "Si", "Si", "Si", "Si", "Si", "Si", "Si", "Si", "Si", "Si", "Si", "Si", "Si", "Si", "Si", "Si", "Si", "Si", "Si", "Si", "Si", "Si", "Si", "Si", "Si", "Si", "Si", "Si", "Si", "Si", "Si", "Si", "Si", "Si", "Si", "Si", "Si", "Si", "Si", "Si", "Si", "Si", "Si", "Si", "Si", "Si", "Si", "Si", "Si", "Si", "Si", "Si", "Si", "Si", "Si", "Si", "Si", "Si", "Si", "Si", "Sc", "Sc", "Sc", "Si", "Si", "Si", "Si", "Si", "Sc", "Sc", "Sc", "Sc", "Sc", "Si", "Sc", "Sc", "Sc", "Sc", "Sc", "Sc", "C", "C", "C", "C", "C", "C", "C", "C", "C", "C", "C", "C", "Ru", "Ru", "Ru", "Ru", "Ru", "Ru", "Sc", "Sc", "Sc", "Sc", "Sc", "Sc", "C", "C", "C", "C", "C", "C", "C", "C", "C", "C", "C", "C", "Sc", "Sc", "Sc", "Sc", "Sc", "Sc", "Sc", "Sc", "Sc", "Sc", "Sc", "Sc", "C", "C", "C", "C", "C", "C", "C", "C", "C", "C", "C", "C", "Ru", "Ru", "Ru", "Ru", "Ru", "Ru", "Sc", "Sc", "Sc", "Sc", "Sc", "Sc"], "cartesian_positions_angstrom": [[3.421, 4.959, -15.501], [2.612, 3.796, -15.474], [5.178, 7.601, -15.491], [5.166, 1.833, -15.513], [5.98, 2.997, -15.494], [5.982, 8.766, -15.467], [0.851, 1.116, -15.459], [3.386, 10.734, -15.456], [2.612, 9.548, -15.443], [0.045, -0.046, -15.439], [0.833, 6.905, -15.428], [0.098, 5.709, -15.416], [5.568, 11.07, -14.926], [3.012, 1.488, -14.925], [5.598, 5.306, -14.952], [0.441, 9.174, -14.882], [3.017, 7.25, -14.882], [0.44, 3.426, -14.901], [3.108, 4.463, -13.255], [5.526, 8.081, -13.251], [5.467, 2.342, -13.297], [3.057, 10.131, -13.187], [0.39, 0.704, -13.204], [0.473, 6.353, -13.094], [5.711, 10.949, -12.301], [5.726, 5.064, -12.353], [2.919, 1.75, -12.253], [3.022, 7.243, -12.223], [0.109, 9.553, -12.224], [7.653, 3.558, -12.216], [4.059, 5.73, -10.687], [4.182, 10.396, -10.5], [1.882, 4.041, -10.435], [1.647, 11.229, -10.501], [7.689, 1.879, -10.463], [0.146, 6.407, -10.166], [3.862, 1.32, -10.141], [0.115, 8.826, -9.964], [5.793, 5.893, -9.022], [5.837, 1.946, -8.966], [5.8, 9.605, -8.936], [2.069, 5.931, -8.76], [2.121, 9.476, -8.744], [1.862, 1.882, -8.767], [5.757, 3.92, -7.64], [5.826, 0.009, -7.562], [5.698, 7.71, -7.524], [1.908, 3.901, -7.466], [1.851, 11.461, -7.432], [1.983, 7.693, -7.292], [3.874, -0.001, -6.174], [3.88, 3.854, -6.165], [3.907, 7.693, -6.035], [-0.044, 0.003, -6.086], [-0.056, 3.848, -6.163], [-0.058, 7.699, -6.129], [3.846, 1.923, -4.76], [3.846, 5.77, -4.76], [3.846, 9.616, -4.76], [0.0, 1.923, -4.76], [0.0, 5.77, -4.76], [0.0, 9.616, -4.76], [5.77, 9.616, -3.4], [5.77, 1.923, -3.4], [5.77, 5.77, -3.4], [1.923, 9.616, -3.4], [1.923, 1.923, -3.4], [1.923, 5.77, -3.4], [5.77, 11.539, -2.04], [5.77, 3.846, -2.04], [5.77, 7.693, -2.04], [1.923, 11.539, -2.04], [1.923, 3.846, -2.04], [1.923, 7.693, -2.04], [0.0, 7.693, -0.68], [0.0, 0.0, -0.68], [0.0, 3.846, -0.68], [3.846, 7.693, -0.68], [3.846, 0.0, -0.68], [3.846, 3.846, -0.68], [0.0, 9.616, 0.68], [0.0, 1.923, 0.68], [0.0, 5.77, 0.68], [3.846, 9.616, 0.68], [3.846, 1.923, 0.68], [3.846, 5.77, 0.68], [1.923, 5.77, 2.04], [1.923, 9.616, 2.04], [1.923, 1.923, 2.04], [5.77, 5.77, 2.04], [5.77, 9.616, 2.04], [5.77, 1.923, 2.04], [1.923, 7.693, 3.4], [1.923, 11.539, 3.4], [1.923, 3.846, 3.4], [5.77, 7.693, 3.4], [5.77, 11.539, 3.4], [5.77, 3.846, 3.4], [3.846, 3.846, 4.76], [3.846, 7.693, 4.76], [3.846, 0.0, 4.76], [0.0, 3.846, 4.76], [0.0, 7.693, 4.76], [0.0, 0.0, 4.76], [3.834, 5.768, 6.119], [3.817, 9.607, 6.111], [3.84, 1.931, 6.137], [7.711, 5.77, 6.124], [7.719, 9.615, 6.131], [7.746, 1.924, 6.131], [5.754, 9.586, 7.417], [5.769, 5.762, 7.441], [5.803, 1.941, 7.435], [1.931, 5.777, 7.525], [1.937, 9.561, 7.548], [1.95, 1.951, 7.581], [5.76, 11.521, 8.726], [5.737, 7.687, 8.776], [5.824, 3.848, 8.794], [1.997, 11.504, 8.879], [1.978, 3.911, 8.965], [1.902, 7.645, 8.97], [7.641, 11.427, 10.098], [7.56, 7.638, 10.232], [3.912, 7.712, 10.25], [3.973, 0.088, 10.231], [3.981, 3.875, 10.241], [-0.012, 3.961, 10.259], [7.534, 1.872, 11.327], [4.429, 5.831, 11.608], [7.464, 9.552, 11.632], [3.933, 9.569, 11.719], [3.777, 1.989, 11.682], [7.152, 5.874, 11.815], [1.897, 0.142, 12.064], [5.838, 3.552, 12.522], [5.656, 0.193, 12.615], [1.832, 9.12, 12.705], [5.707, 8.879, 13.323], [0.64, 7.166, 13.582], [0.364, 1.847, 13.543], [3.471, 5.032, 13.592], [5.804, 6.305, 14.476], [3.208, 2.33, 14.4], [0.697, 4.538, 14.474], [0.193, 10.294, 14.534], [3.17, 7.856, 14.494], [5.599, 0.655, 15.118], [5.711, 3.443, 16.016], [3.107, 11.093, 16.043], [5.658, 9.194, 16.125], [0.558, 7.278, 16.186], [0.552, 1.496, 16.162], [3.169, 5.299, 16.209], [3.537, 3.002, 16.666], [5.324, 5.718, 16.715], [2.753, 1.826, 16.676], [6.081, 6.916, 16.729], [3.514, 8.789, 16.667], [0.94, 10.762, 16.704], [0.176, 3.811, 16.692], [0.114, 9.594, 16.722], [0.987, 4.976, 16.734], [2.726, 7.604, 16.732], [5.21, 11.483, 16.874], [6.097, 1.159, 16.874], [1.867, 0.509, 18.325], [1.831, 6.317, 18.368], [6.935, 2.506, 18.35], [4.368, 10.165, 18.354], [6.978, 8.229, 18.356], [4.453, 4.354, 18.338], [6.978, 11.109, 18.356], [6.981, 5.342, 18.339], [4.378, 1.516, 18.364], [1.84, 9.194, 18.325], [4.408, 7.276, 18.34], [1.846, 3.412, 18.338], [0.968, 10.748, 19.938], [0.966, 4.98, 19.944], [6.088, 1.13, 19.944], [3.522, 8.825, 19.938], [6.096, 6.898, 19.936], [3.526, 3.053, 19.94], [2.713, 1.857, 19.937], [2.721, 7.635, 19.944], [0.157, 3.795, 19.937], [5.276, 11.487, 19.947], [0.153, 9.563, 19.942], [5.289, 5.71, 19.934], [0.559, 1.503, 20.67], [0.565, 7.269, 20.686], [5.69, 3.426, 20.682], [3.118, 11.108, 20.682], [5.686, 9.188, 20.679], [3.129, 5.341, 20.675], [0.559, 10.151, 22.169], [0.564, 4.384, 22.168], [5.687, 0.535, 22.172], [3.128, 8.225, 22.17], [5.689, 6.309, 22.17], [3.126, 2.458, 22.161], [6.09, 9.78, 22.906], [6.093, 4.016, 22.9], [3.53, 0.165, 22.908], [0.969, 7.863, 22.911], [3.535, 5.938, 22.906], [0.971, 2.088, 22.897], [0.156, 0.904, 22.898], [0.158, 6.678, 22.907], [5.283, 2.829, 22.902], [2.718, 10.518, 22.911], [5.284, 8.593, 22.909], [2.724, 4.751, 22.905], [6.965, 11.112, 24.483], [6.97, 5.348, 24.483], [4.398, 1.509, 24.497], [1.854, 9.178, 24.502], [4.399, 7.281, 24.512], [1.865, 3.405, 24.488], [4.404, 10.153, 24.514], [4.413, 4.395, 24.501], [1.845, 0.529, 24.499], [6.969, 8.226, 24.51], [1.851, 6.301, 24.502], [6.973, 2.459, 24.489]]}}], "notes_on_the_results": {"notes": ["at electron barriers under 0.11 eV the Fermi level is inside r²SCAN's own conduction band, whose electrons may hold the barrier up", "in all of its cells the two crystals have mixed, so the interface isn't abrupt: the barrier there is that of the mixed layer found, and not of the contact's own crystal and face, and the interface energy includes the heat of that reaction, as far as this thin cell and short search let it go", "the search could add or remove atoms at the chemical potentials given, as if from a reservoir, and the interface energy includes what that gained; had the two crystals been their only source, with pure elements left over, the same cells would give 1.92 J/m², or less if those elements reacted in turn"]}, "run_times": ["structure search with the learned potential PET-MAD, 3 runs (214 to 228 atoms): 772 to 916 s each on 16 vCPUs (Intel Xeon).", "r²SCAN relaxation in our DFT code, 2 runs (226 to 228 atoms): 647 to 911 s each on 16 vCPUs (Intel Xeon).", "r²SCAN single point in our DFT code (228 atoms): 1,067 s on 16 vCPUs (AMD EPYC).", "r²SCAN single point in our DFT code (226 atoms): 287 s on 16 vCPUs (AMD EPYC)."]}